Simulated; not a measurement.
{"formula": "Y2Cu4SnGe3", "space_group": "P-4m2", "property": "plasma frequency and Fermi velocity", "method": {"name": "r²SCAN", "program": "The DFT code and BoltzTraP2 26.3.1", "known_error": "In our tests on 28 metals, its plasma frequencies missed the measured ones by 13% in the median and were mostly too high, most of all in the magnets Fe and FeSn, at 1.7 and 2.6 times the measured."}, "notes": ["BoltzTraP2 interpolated the bands from 1887 irreducible k-points. The sums over the Fermi surface are at 300 K, without spin–orbit coupling. The plasma frequency is Drude's, unscreened. All electrons are taken to have one mean free path λ, which isn't calculated. Correlations that make electrons heavier are left out.", "The remaining notes are on the crystal's structure and ground state.", "r²SCAN puts grey tin, the reference for Sn, about 0.1 eV per atom too far below white tin, the metal (against the real difference in Mehl et al., arXiv:2010.07168). So a metal's formation energy can be about 0.1 eV too high for each Sn atom, as our fit to measured intermetallics also finds, with a wide scatter. That changes its energy above the hull only where elemental Sn is a competing phase."], "values": {"plasma_frequency_eV": 4.5, "rms_fermi_velocity_1e5_m_per_s": 6.19, "resistivity_times_mean_free_path_1e-16_ohm_m2": 16.3, "lowest_plasma_frequency_eV": 3.26, "highest_plasma_frequency_eV": 5.0, "resistivity_times_mean_free_path_along_best_axis_1e-16_ohm_m2": 13.7, "resistivity_times_mean_free_path_along_worst_axis_1e-16_ohm_m2": 26.4}, "structure": {"cell": {"a": 4.096, "c": 10.503}, "sites": [["Y", "2g", 0, 0.5, 0.228], ["Cu", "1a", 0, 0, 0], ["Cu", "1b", 0.5, 0.5, 0], ["Cu", "2g", 0, 0.5, 0.6487], ["Sn", "1c", 0.5, 0.5, 0.5], ["Ge", "1d", 0, 0, 0.5], ["Ge", "2g", 0, 0.5, 0.8714]], "relaxed_in": "r²SCAN", "starting_structure": "a calculated one from the Alexandria database"}, "ground_state": {"method": "r²SCAN", "program": "dft", "energy_above_hull_meV_per_atom": 48, "magnetic_order": "none"}, "notes_on_the_results": {"notes": ["The plasma frequency is 5.00 eV in the ab plane and 3.26 along c, with a root mean square of 4.50. On their own k-mesh, these sums have 0.36 states per eV and atom at the Fermi level.", "The resistivity times λ is 13.7 × 10⁻¹⁶ Ω m² in the ab plane and 26.4 along c, with a harmonic mean of 16.3."]}, "run_times": {"this_property": ["r²SCAN single point with band energies (10 atoms, 256 k-points, bands at 50 k-points): 25 s on 4 vCPUs (AMD EPYC).", "r²SCAN single point with band energies, 9 runs (10 atoms, 256 k-points): from 16 s (bands at 126 k-points) to 43 s (bands at 320 k-points) on 16 vCPUs (AMD EPYC), summing to 4.4 min.", "BoltzTraP2, band interpolation and Boltzmann transport, 5 runs (10 atoms, 4 bands): from 6 s (50 irreducible k-points) to 30 s (1,887 irreducible k-points) on 4 vCPUs (AMD EPYC), summing to 60 s.", "Together these used 76 vCPU-minutes."]}}